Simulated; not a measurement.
{"formula": "Sr2ZnSn2", "space_group": "C2/m", "property": "Bader charges", "method": {"name": "r²SCAN, with Bader's analysis of the density", "program": "our DFT code", "known_error": "In our tests on over 100 crystals, our DFT code's and VASP's mean charges of an element differed by 0.01 e in the median, and by about 0.3 e at most, in perchlorates, where our DFT code's match a calculation with all the electrons."}, "notes": ["Sites are numbered by element in the order of the structure's list, and are given only where an element's atoms differ by 0.05 e or more.", "A Bader charge is not an oxidation state: in a salt it's usually smaller, and in an alloy it also counts how the atoms share the space.", "Our own script averages the atoms' charges, and gives any maximum of the density on a bond between two like atoms of a non-metal or metalloid to those atoms.", "Electrons between the atoms, as in an electride, count as an atom's unless the density has a maximum there.", "The values leave out spin–orbit coupling."], "structure": {"cell": {"a": 11.647, "b": 4.973, "c": 11.702, "beta": 118.71}, "sites": [["Sr", "4i", 0.0128, 0, 0.3334], ["Sr", "4i", 0.1837, 0, 0.1056], ["Zn", "4i", 0.2816, 0, 0.6473], ["Sn", "4i", 0.354, 0, 0.4428], ["Sn", "4i", 0.4854, 0, 0.1205]], "relaxed_in": "r²SCAN", "starting_structure": "a calculated one from the Alexandria database"}, "values": {"mean_charges_e": {"Sr": 1.34, "Zn": -0.27, "Sn": -1.2}, "charges_of_unlike_sites_e": {"Sn1": -0.91, "Sn2": -1.49}, "mean_basin_volumes_Å3": {"Sr": 21.7, "Zn": 23.0, "Sn": 41.1}}, "ground_state": {"method": "r²SCAN", "program": "our DFT code", "energy_above_hull_meV_per_atom": 41, "magnetic_order": "none"}, "run_times": {"this_property": ["Our DFT code, r²SCAN single point with Bader charges (10 atoms, 300 k-points): 15 s on 16 vCPUs (AMD EPYC)."]}}